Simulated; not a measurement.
{"formula": "Zr3SnO", "space_group": "Cmcm", "property": "electric field gradients and quadrupole couplings", "method": {"name": "r²SCAN", "program": "dft", "known_error": "In our tests on 74 crystals, 83 quadrupole couplings of various elements lay typically 10% from the measured ones, and within 25% four times in five, though small ones can be far off."}, "notes": ["The gradients are for atoms at rest. Vzz is the tensor's principal value of largest size. A coupling is the size of eQVzz/h, for the isotope's tabulated quadrupole moment Q (Stone, IAEA, INDC(NDS)-0833, 2021). A site's number counts its element's sites in the structure's order.", "Spin–orbit coupling is left out, which can move the gradients at and beside Sn. In our tests it moved some heavy elements' by next to nothing, and Bi's in Bi₂Se₃ by over half."], "caution": "Some of these results are doubtful; see the notes after them.", "structure": {"cell": {"a": 3.552, "b": 11.428, "c": 8.974}, "sites": [["Zr", "4c", 0, 0.0434, 0.25], ["Zr", "8f", 0, 0.3706, 0.0428], ["Sn", "4c", 0, 0.7483, 0.25], ["O", "4a", 0, 0, 0]], "relaxed_in": "r²SCAN", "starting_structure": "a calculated one from the Alexandria database"}, "values": {"sites": {"Zr1": {"Vzz_1e21_V_per_m2": -8.24, "asymmetry": 0.47, "isotope": "91Zr", "quadrupole_coupling_size_MHz": 35.1, "highest_NQR_line_MHz": 10.1}, "Zr2": {"Vzz_1e21_V_per_m2": -4.11, "asymmetry": 0.53, "isotope": "91Zr", "quadrupole_coupling_size_MHz": 17.5, "highest_NQR_line_MHz": 4.99}, "Sn": {"Vzz_1e21_V_per_m2": -6.82, "asymmetry": 0.87}, "O": {"Vzz_1e21_V_per_m2": 1.88, "asymmetry": 0.78, "Vzz_axis": "along a", "isotope": "17O", "quadrupole_coupling_size_MHz": 1.16, "highest_NQR_line_MHz": 0.319}}}, "ground_state": {"method": "r²SCAN", "program": "dft", "energy_above_hull_meV_per_atom": 98, "magnetic_order": "none"}, "notes_on_the_results": {"notes": ["By Löwdin's projections, O's p orbital along the axis of Vzz holds 1.61 electrons, and the two across it 1.65 each on average. These counts move charge from anions to cations, so they compare only between sites with like neighbours, and to about 0.03 electron. In our tests an imbalance of under 0.2 electron followed the gradient poorly.", "At Zr1, Zr2 and Sn, a coarser mesh of k-points may change the gradient by up to a quarter, or by 0.04 × 10²¹ V/m² where it is small.", "Where the asymmetry is near 1, Vzz's sign and axis say little."]}, "run_times": {"this_property": ["r²SCAN single point with electric field gradients, 2 runs (10 atoms): 11 s (1,080 k-points) and 18 s (2,304 k-points) on 16 vCPUs (AMD EPYC).", "r²SCAN single point (10 atoms, 576 k-points): 32 s on 4 vCPUs (AMD EPYC).", "Together these used 9.9 vCPU-minutes."]}}